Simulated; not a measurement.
{"series": "ZrO2 with 2 Ge on cation sites, in a cell of 32 formula units, as a (001) film", "what_changes": "the strain", "about": "These values are gathered from the members' own records, and the series may have further members that aren't given here. A pair of members is compared in the methods that have both. The methods disagree on it if two put it in opposite orders, each by more than any stated margin, and it's otherwise too close to tell if one is within that margin. Signs are counted likewise. A percentage is null where the mean size is within the margin. Agreement between methods doesn't show that they're right.", "quantities": [{"quantity": "the monoclinic (P2₁/c) phase's energy over that of the polar phase in the film's named orientation, in meV per formula unit", "methods_and_checks": ["DFT, from structures that the learned potential PET-MAD proposed. Each semilocal functional has its own relaxations, and any other method is a single point on those of r²SCAN+rVV10. A film is a bulk cell, strained from its own composition's stress-free polar phase. This phase takes its lowest orientation on that plane in r²SCAN+rVV10, while the polar one that it's set against isn't turned. The other methods mostly keep that orientation, which needn't be their lowest. The nearest checks against measurements follow, for r²SCAN+rVV10. The tetragonal phase's energy over the monoclinic's at 0 K, against the heats of that change in hot HfO2 and ZrO2: 28% too high on 2 values (mark 30%); the change is 98% off. This missed our marks. Whether the dopants with which one lab found a high remanent polarisation (Y, La, Sr, Ba, Nd, Sm and Er) favour polar over monoclinic HfO2, at 6.25%, more than those with a low one (Al, Ga, In, Mg, Co and Ni): 42 of 42 pairs go the right way. This met our marks. The order within either group wasn't tested. Which way HfO2's phases move with more Y, Sr, Ba, Mg or Ce, against experiment: 5 of 6 go the right way. This met our marks. The wrong one is Mg's."], "members": [{"member": "-3%", "r²SCAN+rVV10": -39.0, "r²SCAN": -52.0, "PBEsol": -53.5, "LDA": -41.9, "HSE06": -62.2}, {"member": "-2%", "r²SCAN+rVV10": -28.4, "r²SCAN": -39.9, "PBEsol": -44.5, "LDA": -34.0, "HSE06": -49.7}, {"member": "-1%", "r²SCAN+rVV10": -19.1, "r²SCAN": -29.2, "PBEsol": -37.1, "LDA": -28.0, "HSE06": -39.0}, {"member": "0%", "r²SCAN+rVV10": -10.5, "r²SCAN": -19.2, "PBEsol": -30.6, "LDA": -23.2, "HSE06": -29.1}, {"member": "1%", "r²SCAN+rVV10": -31.2, "r²SCAN": -45.8, "PBEsol": -46.9, "LDA": -35.8, "HSE06": -59.7}, {"member": "2%", "note": "The polar phase isn't kept in r²SCAN.", "r²SCAN+rVV10": -55.3, "PBEsol": -71.7, "LDA": -63.5, "HSE06": -81.6}, {"member": "3%", "note": "No value, as the polar phase relaxed to a structure nearer to the monoclinic phase."}], "agreement": {"margin": 2.0, "all methods": {"on_each_member's_sign": {"agree": 6, "disagree": 0}, "on_each_pair's_order": {"agree": 14, "disagree": 0, "too_close_to_tell": 1}}, "PBEsol against r²SCAN+rVV10": {"on_each_member's_sign": {"agree": 6, "disagree": 0}, "on_each_pair's_order": {"agree": 15, "disagree": 0}, "mean_difference": -16.8, "mean_absolute_difference_as_percent_of_the_mean_size": 54.9, "mean_absolute_difference_in_changes_between_members_as_percent_of_their_mean_size": 12.3}, "LDA against r²SCAN+rVV10": {"on_each_member's_sign": {"agree": 6, "disagree": 0}, "on_each_pair's_order": {"agree": 14, "disagree": 0, "too_close_to_tell": 1}, "mean_difference": -7.15, "mean_absolute_difference_as_percent_of_the_mean_size": 23.4, "mean_absolute_difference_in_changes_between_members_as_percent_of_their_mean_size": 22.5}, "HSE06 against r²SCAN+rVV10": {"on_each_member's_sign": {"agree": 6, "disagree": 0}, "on_each_pair's_order": {"agree": 15, "disagree": 0}, "mean_difference": -23.0, "mean_absolute_difference_as_percent_of_the_mean_size": 75.1, "mean_absolute_difference_in_changes_between_members_as_percent_of_their_mean_size": 24.6}, "r²SCAN against r²SCAN+rVV10": {"on_each_member's_sign": {"agree": 5, "disagree": 0}, "on_each_pair's_order": {"agree": 10, "disagree": 0}, "mean_difference": -11.6, "mean_absolute_difference_as_percent_of_the_mean_size": 45.2, "mean_absolute_difference_in_changes_between_members_as_percent_of_their_mean_size": 21.3}}}, {"quantity": "the tetragonal (P4₂/nmc) phase's energy over that of the polar phase in the film's named orientation, in meV per formula unit", "methods_and_checks": ["DFT, from structures that the learned potential PET-MAD proposed. Each semilocal functional has its own relaxations, and any other method is a single point on those of r²SCAN+rVV10. A film is a bulk cell, strained from its own composition's stress-free polar phase. This phase takes its lowest orientation on that plane in r²SCAN+rVV10, while the polar one that it's set against isn't turned. The other methods mostly keep that orientation, which needn't be their lowest. The nearest checks against measurements follow, for r²SCAN+rVV10. The tetragonal phase's energy over the monoclinic's at 0 K, against the heats of that change in hot HfO2 and ZrO2: 28% too high on 2 values (mark 30%); the change is 98% off. This missed our marks. Whether the dopants with which one lab found a high remanent polarisation (Y, La, Sr, Ba, Nd, Sm and Er) favour polar over monoclinic HfO2, at 6.25%, more than those with a low one (Al, Ga, In, Mg, Co and Ni): 42 of 42 pairs go the right way. This met our marks. The order within either group wasn't tested. Which way HfO2's phases move with more Y, Sr, Ba, Mg or Ce, against experiment: 5 of 6 go the right way. This met our marks. The wrong one is Mg's."], "members": [{"member": "-3%", "r²SCAN+rVV10": -48.8, "r²SCAN": -45.1, "PBEsol": -44.0, "LDA": -60.3, "HSE06": -47.1}, {"member": "-2%", "r²SCAN+rVV10": -25.4, "r²SCAN": -19.1, "PBEsol": -22.6, "LDA": -42.7, "HSE06": -21.0}, {"member": "-1%", "r²SCAN+rVV10": -16.9, "r²SCAN": -12.4, "PBEsol": -12.5, "LDA": -28.0, "HSE06": -12.6}, {"member": "0%", "note": "Its own record lists a doubt. Of the Hf and Zr that could have eight bonds in the tetragonal cell, fewer keep them in r²SCAN (53%) than in r²SCAN+rVV10 (80%). So that cell has distorted there, and part of the difference between the functionals is one of structure.", "r²SCAN+rVV10": -11.5, "PBEsol": -6.1, "LDA": -16.4, "HSE06": -8.3}, {"member": "1%", "note": "Its own record lists a doubt. The cell that is listed as tetragonal is so only on average. It has distorted with the cell's own period, and only 53% of the Hf and Zr that could have eight bonds keep them. An undistorted tetragonal phase would lie higher.", "r²SCAN+rVV10": -10.9, "r²SCAN": -10.9, "PBEsol": -7.0, "LDA": -10.9, "HSE06": -11.7}, {"member": "2%", "note": "The polar phase isn't kept in r²SCAN. Its own record lists a doubt. The cell that is listed as tetragonal is so only on average. It has distorted with the cell's own period, and only 7% of the Hf and Zr that could have eight bonds keep them. An undistorted tetragonal phase would lie higher.", "r²SCAN+rVV10": -15.2, "PBEsol": -17.2, "LDA": -15.0, "HSE06": -22.8}, {"member": "3%", "note": "No value, as the polar phase relaxed to a structure nearer to the monoclinic phase."}]}, {"quantity": "the best-oriented polar phase's energy over that of the polar phase in the film's named orientation, in meV per formula unit", "methods_and_checks": ["DFT, from structures that the learned potential PET-MAD proposed. Each semilocal functional has its own relaxations, and any other method is a single point on those of r²SCAN+rVV10. A film is a bulk cell, strained from its own composition's stress-free polar phase. This phase takes its lowest orientation on that plane in r²SCAN+rVV10, while the polar one that it's set against isn't turned. The other methods mostly keep that orientation, which needn't be their lowest. The nearest checks against measurements follow, for r²SCAN+rVV10. The tetragonal phase's energy over the monoclinic's at 0 K, against the heats of that change in hot HfO2 and ZrO2: 28% too high on 2 values (mark 30%); the change is 98% off. This missed our marks. Whether the dopants with which one lab found a high remanent polarisation (Y, La, Sr, Ba, Nd, Sm and Er) favour polar over monoclinic HfO2, at 6.25%, more than those with a low one (Al, Ga, In, Mg, Co and Ni): 42 of 42 pairs go the right way. This met our marks. The order within either group wasn't tested. Which way HfO2's phases move with more Y, Sr, Ba, Mg or Ce, against experiment: 5 of 6 go the right way. This met our marks. The wrong one is Mg's."], "members": [{"member": "-3%", "r²SCAN+rVV10": -52.0, "r²SCAN": -48.3, "PBEsol": -50.9, "LDA": -55.5, "HSE06": -51.4}, {"member": "-2%", "r²SCAN+rVV10": -9.0, "r²SCAN": -5.3, "PBEsol": -10.3, "LDA": -14.2, "HSE06": -8.4}, {"member": "-1%", "r²SCAN+rVV10": 0.0, "r²SCAN": 0.0, "PBEsol": 0.0, "LDA": 0.0, "HSE06": 0.0}, {"member": "0%", "r²SCAN+rVV10": 0.0, "r²SCAN": 0.0, "PBEsol": 0.0, "LDA": 0.0, "HSE06": 0.0}, {"member": "1%", "r²SCAN+rVV10": -4.2, "r²SCAN": -4.3, "PBEsol": -3.8, "LDA": -3.8, "HSE06": -4.7}, {"member": "2%", "note": "The polar phase isn't kept in r²SCAN.", "r²SCAN+rVV10": -11.0, "PBEsol": -9.8, "HSE06": -12.7}, {"member": "3%", "note": "No value, as the polar phase relaxed to a structure nearer to the monoclinic phase."}]}, {"quantity": "the polar phase's gap, in eV", "methods_and_checks": ["DFT, from structures that the learned potential PET-MAD proposed. Each semilocal functional has its own relaxations, and any other method is a single point on those of r²SCAN+rVV10. A film is a bulk cell, strained from its own composition's stress-free polar phase. The gap counts a defect's level. The nearest checks against measurements follow. The HSE06 gap, against a film of Hf0.5Zr0.5O2: 6% too high on 1 value (mark 10%). This met our marks."], "members": [{"member": "-3%", "r²SCAN+rVV10": 4.2, "r²SCAN": 4.21, "PBEsol": 3.56, "LDA": 3.58, "HSE06": 5.34}, {"member": "-2%", "r²SCAN+rVV10": 4.23, "r²SCAN": 4.25, "PBEsol": 3.6, "LDA": 3.62, "HSE06": 5.38}, {"member": "-1%", "r²SCAN+rVV10": 4.27, "r²SCAN": 4.29, "PBEsol": 3.63, "LDA": 3.65, "HSE06": 5.41}, {"member": "0%", "r²SCAN+rVV10": 4.3, "r²SCAN": 4.33, "PBEsol": 3.67, "LDA": 3.68, "HSE06": 5.44}, {"member": "1%", "r²SCAN+rVV10": 4.34, "r²SCAN": 4.37, "PBEsol": 3.71, "LDA": 3.71, "HSE06": 5.47}, {"member": "2%", "note": "The polar phase isn't kept in r²SCAN.", "r²SCAN+rVV10": 4.37, "PBEsol": 3.74, "LDA": 3.75, "HSE06": 5.5}, {"member": "3%", "note": "No value, as the polar phase relaxed to a structure nearer to the monoclinic phase."}], "agreement": {"margin": 0.03, "all methods": {"on_each_member's_sign": {"agree": 6, "disagree": 0}, "on_each_pair's_order": {"agree": 10, "disagree": 0, "too_close_to_tell": 5}}, "PBEsol against r²SCAN+rVV10": {"on_each_member's_sign": {"agree": 6, "disagree": 0}, "on_each_pair's_order": {"agree": 11, "disagree": 0, "too_close_to_tell": 4}, "mean_difference": -0.633, "mean_absolute_difference_as_percent_of_the_mean_size": 14.8, "mean_absolute_difference_in_changes_between_members_as_percent_of_their_mean_size": 6.6}, "LDA against r²SCAN+rVV10": {"on_each_member's_sign": {"agree": 6, "disagree": 0}, "on_each_pair's_order": {"agree": 10, "disagree": 0, "too_close_to_tell": 5}, "mean_difference": -0.62, "mean_absolute_difference_as_percent_of_the_mean_size": 14.5, "mean_absolute_difference_in_changes_between_members_as_percent_of_their_mean_size": 8.3}, "HSE06 against r²SCAN+rVV10": {"on_each_member's_sign": {"agree": 6, "disagree": 0}, "on_each_pair's_order": {"agree": 10, "disagree": 0, "too_close_to_tell": 5}, "mean_difference": 1.14, "mean_absolute_difference_as_percent_of_the_mean_size": 26.6, "mean_absolute_difference_in_changes_between_members_as_percent_of_their_mean_size": 10.7}, "r²SCAN against r²SCAN+rVV10": {"on_each_member's_sign": {"agree": 5, "disagree": 0}, "on_each_pair's_order": {"agree": 8, "disagree": 0, "too_close_to_tell": 2}, "mean_difference": 0.022, "mean_absolute_difference_as_percent_of_the_mean_size": 0.5, "mean_absolute_difference_in_changes_between_members_as_percent_of_their_mean_size": 14.3}}}, {"quantity": "the barrier to uniform reversal by the tetragonal structure, in meV per formula unit", "methods_and_checks": ["DFT, from structures that the learned potential PET-MAD proposed. Each semilocal functional has its own relaxations, and any other method is a single point on those of r²SCAN+rVV10. A film is a bulk cell, strained from its own composition's stress-free polar phase. A barrier is its top over the starting state, so it leaves out the larger climb from any lower structure on the way. Barriers have no measured values. The nearest checks against measurements follow, for r²SCAN+rVV10. The steepest slope of a uniform reversal's energy against its polarisation, on the route where it's least, against the coercive fields along c of (111) HfO2 films with Ce, Y or Zr: 7.7 times as large on 5 values (mark 50%). This missed our marks. Films switch by nuclei and moving walls."], "members": [{"member": "-3%", "r²SCAN+rVV10": 45.1, "r²SCAN": 43.8, "PBEsol": 41.7, "LDA": 37.6, "HSE06": 42.2}, {"member": "-2%", "r²SCAN+rVV10": 27.5, "r²SCAN": 26.2, "PBEsol": 26.7, "LDA": 24.5, "HSE06": 23.9}, {"member": "-1%", "r²SCAN+rVV10": 24.6, "r²SCAN": 23.2, "PBEsol": 24.8, "LDA": 23.3, "HSE06": 21.4}, {"member": "0%", "r²SCAN+rVV10": 21.7, "r²SCAN": 20.0, "PBEsol": 23.3, "LDA": 22.7, "HSE06": 18.6}, {"member": "1%", "note": "Its own record lists a doubt. In r²SCAN the band by the tetragonal structure settled on another way than in r²SCAN+rVV10, so its top (16.0 meV per formula unit) isn't counted as this route's barrier.", "r²SCAN+rVV10": 18.4, "PBEsol": 20.9, "LDA": 22.3, "HSE06": 15.3}, {"member": "2%", "note": "The polar phase isn't kept in r²SCAN. Its own record lists a doubt. In r²SCAN+rVV10 the band by the tetragonal structure passes through a structure 48 meV per formula unit below both polar states. The barrier that is given counts from the start, and the climb out of that structure is larger. On the route by the tetragonal structure none of HSE06's inner points lies above the end, so it's given no barrier.", "r²SCAN+rVV10": 12.0, "PBEsol": 10.9, "LDA": 15.4}, {"member": "3%", "note": "No value, as the polar phase relaxed to a structure nearer to the monoclinic phase."}], "agreement": {"margin": 2.0, "all methods": {"on_each_member's_sign": {"agree": 6, "disagree": 0}, "on_each_pair's_order": {"agree": 10, "disagree": 0, "too_close_to_tell": 5}}, "PBEsol against r²SCAN+rVV10": {"on_each_member's_sign": {"agree": 6, "disagree": 0}, "on_each_pair's_order": {"agree": 13, "disagree": 0, "too_close_to_tell": 2}, "mean_difference": -0.167, "mean_absolute_difference_as_percent_of_the_mean_size": 6.4, "mean_absolute_difference_in_changes_between_members_as_percent_of_their_mean_size": 19.7}, "LDA against r²SCAN+rVV10": {"on_each_member's_sign": {"agree": 6, "disagree": 0}, "on_each_pair's_order": {"agree": 10, "disagree": 0, "too_close_to_tell": 5}, "mean_difference": -0.583, "mean_absolute_difference_as_percent_of_the_mean_size": 13.5, "mean_absolute_difference_in_changes_between_members_as_percent_of_their_mean_size": 40.1}, "HSE06 against r²SCAN+rVV10": {"on_each_member's_sign": {"agree": 5, "disagree": 0}, "on_each_pair's_order": {"agree": 10, "disagree": 0}, "mean_difference": -3.18, "mean_absolute_difference_as_percent_of_the_mean_size": 11.6, "mean_absolute_difference_in_changes_between_members_as_percent_of_their_mean_size": 2.5}, "r²SCAN against r²SCAN+rVV10": {"on_each_member's_sign": {"agree": 4, "disagree": 0}, "on_each_pair's_order": {"agree": 6, "disagree": 0}, "mean_difference": -1.43, "mean_absolute_difference_as_percent_of_the_mean_size": 4.8, "mean_absolute_difference_in_changes_between_members_as_percent_of_their_mean_size": 1.8}}}, {"quantity": "the barrier to uniform reversal across the cation planes, in meV per formula unit", "methods_and_checks": ["DFT, from structures that the learned potential PET-MAD proposed. Each semilocal functional has its own relaxations, and any other method is a single point on those of r²SCAN+rVV10. A film is a bulk cell, strained from its own composition's stress-free polar phase. A barrier is its top over the starting state, so it leaves out the larger climb from any lower structure on the way. Barriers have no measured values. The nearest checks against measurements follow, for r²SCAN+rVV10. The steepest slope of a uniform reversal's energy against its polarisation, on the route where it's least, against the coercive fields along c of (111) HfO2 films with Ce, Y or Zr: 7.7 times as large on 5 values (mark 50%). This missed our marks. Films switch by nuclei and moving walls."], "members": [{"member": "-3%", "r²SCAN+rVV10": 98.7, "r²SCAN": 113.2, "PBEsol": 98.5, "LDA": 93.7, "HSE06": 131.8}, {"member": "-2%", "r²SCAN+rVV10": 120.1, "r²SCAN": 135.2, "PBEsol": 121.3, "LDA": 115.8, "HSE06": 155.8}, {"member": "-1%", "r²SCAN+rVV10": 135.9, "r²SCAN": 153.5, "PBEsol": 136.7, "LDA": 129.5, "HSE06": 175.3}, {"member": "0%", "r²SCAN+rVV10": 150.7, "r²SCAN": 171.5, "PBEsol": 149.4, "LDA": 138.4, "HSE06": 194.4}, {"member": "1%", "r²SCAN+rVV10": 167.1, "r²SCAN": 191.5, "PBEsol": 163.1, "LDA": 146.8, "HSE06": 215.6}, {"member": "2%", "note": "The polar phase isn't kept in r²SCAN.", "r²SCAN+rVV10": 186.6, "PBEsol": 179.4, "LDA": 157.5, "HSE06": 240.5}, {"member": "3%", "note": "No value, as the polar phase relaxed to a structure nearer to the monoclinic phase."}], "agreement": {"margin": 2.0, "all methods": {"on_each_member's_sign": {"agree": 6, "disagree": 0}, "on_each_pair's_order": {"agree": 15, "disagree": 0}}, "PBEsol against r²SCAN+rVV10": {"on_each_member's_sign": {"agree": 6, "disagree": 0}, "on_each_pair's_order": {"agree": 15, "disagree": 0}, "mean_difference": -1.78, "mean_absolute_difference_as_percent_of_the_mean_size": 1.7, "mean_absolute_difference_in_changes_between_members_as_percent_of_their_mean_size": 9.7}, "LDA against r²SCAN+rVV10": {"on_each_member's_sign": {"agree": 6, "disagree": 0}, "on_each_pair's_order": {"agree": 15, "disagree": 0}, "mean_difference": -12.9, "mean_absolute_difference_as_percent_of_the_mean_size": 9.0, "mean_absolute_difference_in_changes_between_members_as_percent_of_their_mean_size": 29.5}, "HSE06 against r²SCAN+rVV10": {"on_each_member's_sign": {"agree": 6, "disagree": 0}, "on_each_pair's_order": {"agree": 15, "disagree": 0}, "mean_difference": 42.4, "mean_absolute_difference_as_percent_of_the_mean_size": 29.6, "mean_absolute_difference_in_changes_between_members_as_percent_of_their_mean_size": 24.6}, "r²SCAN against r²SCAN+rVV10": {"on_each_member's_sign": {"agree": 5, "disagree": 0}, "on_each_pair's_order": {"agree": 10, "disagree": 0}, "mean_difference": 18.5, "mean_absolute_difference_as_percent_of_the_mean_size": 13.7, "mean_absolute_difference_in_changes_between_members_as_percent_of_their_mean_size": 15.2}}}, {"quantity": "the barrier on the lowest free path found, in meV per formula unit", "methods_and_checks": ["DFT, from structures that the learned potential PET-MAD proposed. Each semilocal functional has its own relaxations, and any other method is a single point on those of r²SCAN+rVV10. A film is a bulk cell, strained from its own composition's stress-free polar phase. A barrier is its top over the starting state, so it leaves out the larger climb from any lower structure on the way. On a free path the rows of atoms needn't reverse in step, so its barrier depends on the cell's size. The main method is r²SCAN+rVV10. The other methods have only the saddle that is highest in the main one. Barriers have no measured values. The nearest checks against measurements follow, for r²SCAN+rVV10. The steepest slope of a uniform reversal's energy against its polarisation, on the route where it's least, against the coercive fields along c of (111) HfO2 films with Ce, Y or Zr: 7.7 times as large on 5 values (mark 50%). This missed our marks. Films switch by nuclei and moving walls."], "members": [{"member": "-3%", "note": "Its own record lists a doubt. In PET-MAD the free path passes through a structure 32 meV per formula unit below both polar states. The barrier that is given counts from the start, and the climb out of that structure is larger. On the free path HSE06 has only a point at the r²SCAN+rVV10 top, and is much lower there. Its own top may lie elsewhere on that path and be higher.", "r²SCAN+rVV10": 8.6, "r²SCAN": 7.8, "PBEsol": 8.9, "LDA": 6.0, "HSE06": 5.0}, {"member": "-2%", "note": "Its own record lists a doubt. In PET-MAD the free path passes through a structure 22 meV per formula unit below both polar states. The barrier that is given counts from the start, and the climb out of that structure is larger. On the free path HSE06 has only a point at the r²SCAN+rVV10 top, and is much lower there. Its own top may lie elsewhere on that path and be higher.", "r²SCAN+rVV10": 7.5, "r²SCAN": 6.9, "PBEsol": 8.8, "LDA": 5.6, "HSE06": 4.8}, {"member": "-1%", "note": "Its own record lists a doubt. In PET-MAD the free path passes through a structure 14 meV per formula unit below both polar states. The barrier that is given counts from the start, and the climb out of that structure is larger.", "r²SCAN+rVV10": 6.9, "r²SCAN": 6.4, "PBEsol": 9.1, "LDA": 6.3, "HSE06": 5.2}, {"member": "0%", "r²SCAN+rVV10": 6.5, "r²SCAN": 6.0, "PBEsol": 9.4, "LDA": 7.4, "HSE06": 5.7}, {"member": "1%", "r²SCAN+rVV10": 5.8, "r²SCAN": 2.7, "PBEsol": 8.1, "LDA": 8.2, "HSE06": 4.6}, {"member": "2%", "note": "The polar phase isn't kept in r²SCAN. Its rows are in step at its top. Its own record lists a doubt. In PET-MAD the free path passes through a structure 63 meV per formula unit below both polar states. The barrier that is given counts from the start, and the climb out of that structure is larger. The structure found as the free path's top lies no higher than an end of its path in HSE06 (-1.6 meV per formula unit), so it's no top there, and isn't given as a barrier.", "r²SCAN+rVV10": 0.8, "PBEsol": 0.4, "LDA": 1.9}, {"member": "3%", "note": "No value, as the polar phase relaxed to a structure nearer to the monoclinic phase."}], "agreement": {"margin": 2.0, "all methods": {"on_each_member's_sign": {"agree": 5, "disagree": 0, "too_close_to_tell": 1}, "on_each_pair's_order": {"agree": 5, "disagree": 2, "too_close_to_tell": 8}}, "PBEsol against r²SCAN+rVV10": {"on_each_member's_sign": {"agree": 5, "disagree": 0, "too_close_to_tell": 1}, "on_each_pair's_order": {"agree": 5, "disagree": 0, "too_close_to_tell": 10}, "mean_difference": 1.43, "mean_absolute_difference_as_percent_of_the_mean_size": 26.0, "mean_absolute_difference_in_changes_between_members_as_percent_of_their_mean_size": 52.6}, "LDA against r²SCAN+rVV10": {"on_each_member's_sign": {"agree": 5, "disagree": 0, "too_close_to_tell": 1}, "on_each_pair's_order": {"agree": 5, "disagree": 1, "too_close_to_tell": 9}, "mean_difference": -0.117, "mean_absolute_difference_as_percent_of_the_mean_size": 26.3, "mean_absolute_difference_in_changes_between_members_as_percent_of_their_mean_size": 79.8}, "r²SCAN against r²SCAN+rVV10": {"on_each_member's_sign": {"agree": 5, "disagree": 0}, "on_each_pair's_order": {"agree": 1, "disagree": 0, "too_close_to_tell": 9}, "mean_difference": -1.1, "mean_absolute_difference_as_percent_of_the_mean_size": 15.6, "mean_absolute_difference_in_changes_between_members_as_percent_of_their_mean_size": null}, "HSE06 against r²SCAN+rVV10": {"on_each_member's_sign": {"agree": 5, "disagree": 0}, "on_each_pair's_order": {"agree": 0, "disagree": 0, "too_close_to_tell": 10}, "mean_difference": -2.0, "mean_absolute_difference_as_percent_of_the_mean_size": 28.3, "mean_absolute_difference_in_changes_between_members_as_percent_of_their_mean_size": null}}}, {"quantity": "the polarisation that reverses by the tetragonal structure, in μC/cm²", "methods_and_checks": ["DFT, from structures that the learned potential PET-MAD proposed. Each semilocal functional has its own relaxations, and any other method is a single point on those of r²SCAN+rVV10. A film is a bulk cell, strained from its own composition's stress-free polar phase. The nearest checks against measurements follow, for r²SCAN+rVV10. The polarisation by the tetragonal route, against spontaneous ones inferred from Y-doped HfO2 films: 12% off on 3 values (mark 20%). This met our marks. That polarisation, against √3 times the remanent one of (111) HfO2 films with Ce, Y or Zr: 2.1 times as large on 5 values (mark 20%); the changes are 46% off; 2 of 2 go the right way. This missed our marks. A remanent value counts only the part of a film that is polar and switches."], "members": [{"member": "-3%", "r²SCAN+rVV10": 56.4, "r²SCAN": 54.5, "PBEsol": 57.2, "LDA": 58.2}, {"member": "-2%", "r²SCAN+rVV10": 51.7, "r²SCAN": 49.4, "PBEsol": 52.7, "LDA": 54.2}, {"member": "-1%", "r²SCAN+rVV10": 47.6, "r²SCAN": 45.0, "PBEsol": 48.9, "LDA": 51.0}, {"member": "0%", "r²SCAN+rVV10": 43.4, "r²SCAN": 40.6, "PBEsol": 45.0, "LDA": 47.8}, {"member": "1%", "r²SCAN+rVV10": 39.1, "r²SCAN": 36.0, "PBEsol": 40.9, "LDA": 44.3}, {"member": "2%", "note": "The polar phase isn't kept in r²SCAN.", "r²SCAN+rVV10": 34.8, "PBEsol": 36.6, "LDA": 40.6}, {"member": "3%", "note": "No value, as the polar phase relaxed to a structure nearer to the monoclinic phase."}], "agreement": {"margin": 0.3, "all methods": {"on_each_member's_sign": {"agree": 6, "disagree": 0}, "on_each_pair's_order": {"agree": 15, "disagree": 0}}, "PBEsol against r²SCAN+rVV10": {"on_each_member's_sign": {"agree": 6, "disagree": 0}, "on_each_pair's_order": {"agree": 15, "disagree": 0}, "mean_difference": 1.38, "mean_absolute_difference_as_percent_of_the_mean_size": 3.0, "mean_absolute_difference_in_changes_between_members_as_percent_of_their_mean_size": 5.1}, "LDA against r²SCAN+rVV10": {"on_each_member's_sign": {"agree": 6, "disagree": 0}, "on_each_pair's_order": {"agree": 15, "disagree": 0}, "mean_difference": 3.85, "mean_absolute_difference_as_percent_of_the_mean_size": 8.5, "mean_absolute_difference_in_changes_between_members_as_percent_of_their_mean_size": 19.4}, "r²SCAN against r²SCAN+rVV10": {"on_each_member's_sign": {"agree": 5, "disagree": 0}, "on_each_pair's_order": {"agree": 10, "disagree": 0}, "mean_difference": -2.54, "mean_absolute_difference_as_percent_of_the_mean_size": 5.3, "mean_absolute_difference_in_changes_between_members_as_percent_of_their_mean_size": 6.8}}}, {"quantity": "the polarisation that reverses across the cation planes, in μC/cm²", "methods_and_checks": ["DFT, from structures that the learned potential PET-MAD proposed. Each semilocal functional has its own relaxations, and any other method is a single point on those of r²SCAN+rVV10. A film is a bulk cell, strained from its own composition's stress-free polar phase. The nearest checks against measurements follow, for r²SCAN+rVV10. The polarisation by the tetragonal route, against spontaneous ones inferred from Y-doped HfO2 films: 12% off on 3 values (mark 20%). This met our marks. That polarisation, against √3 times the remanent one of (111) HfO2 films with Ce, Y or Zr: 2.1 times as large on 5 values (mark 20%); the changes are 46% off; 2 of 2 go the right way. This missed our marks. A remanent value counts only the part of a film that is polar and switches."], "members": [{"member": "-3%", "r²SCAN+rVV10": 72.3, "r²SCAN": 73.6, "PBEsol": 72.1, "LDA": 73.3}, {"member": "-2%", "r²SCAN+rVV10": 73.9, "r²SCAN": 75.4, "PBEsol": 73.4, "LDA": 74.1}, {"member": "-1%", "r²SCAN+rVV10": 75.4, "r²SCAN": 77.3, "PBEsol": 74.7, "LDA": 74.7}, {"member": "0%", "r²SCAN+rVV10": 77.2, "r²SCAN": 79.3, "PBEsol": 76.1, "LDA": 75.4}, {"member": "1%", "r²SCAN+rVV10": 79.0, "r²SCAN": 81.3, "PBEsol": 77.9, "LDA": 76.4}, {"member": "2%", "note": "The polar phase isn't kept in r²SCAN.", "r²SCAN+rVV10": 80.9, "PBEsol": 79.8, "LDA": 77.8}, {"member": "3%", "note": "No value, as the polar phase relaxed to a structure nearer to the monoclinic phase."}], "agreement": {"margin": 0.3, "all methods": {"on_each_member's_sign": {"agree": 6, "disagree": 0}, "on_each_pair's_order": {"agree": 15, "disagree": 0}}, "PBEsol against r²SCAN+rVV10": {"on_each_member's_sign": {"agree": 6, "disagree": 0}, "on_each_pair's_order": {"agree": 15, "disagree": 0}, "mean_difference": -0.783, "mean_absolute_difference_as_percent_of_the_mean_size": 1.0, "mean_absolute_difference_in_changes_between_members_as_percent_of_their_mean_size": 11.1}, "LDA against r²SCAN+rVV10": {"on_each_member's_sign": {"agree": 6, "disagree": 0}, "on_each_pair's_order": {"agree": 15, "disagree": 0}, "mean_difference": -1.17, "mean_absolute_difference_as_percent_of_the_mean_size": 2.0, "mean_absolute_difference_in_changes_between_members_as_percent_of_their_mean_size": 49.9}, "r²SCAN against r²SCAN+rVV10": {"on_each_member's_sign": {"agree": 5, "disagree": 0}, "on_each_pair's_order": {"agree": 10, "disagree": 0}, "mean_difference": 1.82, "mean_absolute_difference_as_percent_of_the_mean_size": 2.4, "mean_absolute_difference_in_changes_between_members_as_percent_of_their_mean_size": 15.6}}}]}